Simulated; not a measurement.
{"formula": "Na2UO2(P2O7)", "space_group": "Pna2_1", "property": "band gap", "method": {"name": "HSE06, without phonons or spin–orbit coupling, but for the values that name the coupling", "program": "dft", "known_error": ""}, "notes": ["The change that spin–orbit coupling makes to the gap is from HSE06 made self-consistent with it.", "HSE06's band edges weren't searched for again with the coupling, so its gap with that may really be narrower.", "Coordinates of k are in the reciprocal axes of the conventional cell."], "caution": "The crystal's structure or ground state is in some doubt; see the notes after the results.", "values": {"band_gap_eV": 4.31, "gap_type": "direct", "valence_top_at": "Γ", "conduction_bottom_at": "Γ", "least_direct_gap_eV": 4.31, "band_gap_with_spin_orbit_eV": 4.08, "least_direct_gap_with_spin_orbit_eV": 4.08}, "structure": {"cell": {"a": 13.317, "b": 8.089, "c": 6.976}, "sites": [["Na", "4a", 0.0327, 0.017, 0], ["Na", "4a", 0.1643, 0.265, 0.2672], ["U", "4a", 0.2001, 0.7507, 0.2601], ["P", "4a", 0.0767, 0.3421, 0.7604], ["P", "4a", 0.0972, 0.7113, 0.7601], ["O", "4a", 0.0109, 0.8308, 0.7567], ["O", "4a", 0.0214, 0.7533, 0.2515], ["O", "4a", 0.0437, 0.5314, 0.7764], ["O", "4a", 0.14, 0.2915, 0.9337], ["O", "4a", 0.1447, 0.3164, 0.5882], ["O", "4a", 0.1762, 0.9697, 0.264], ["O", "4a", 0.1613, 0.7121, 0.5798], ["O", "4a", 0.1639, 0.7334, 0.9357], ["O", "4a", 0.2247, 0.5343, 0.2505]], "relaxed_in": "r²SCAN", "starting_structure": "a measured one from the Crystallography Open Database"}, "ground_state": {"method": "r²SCAN", "program": "dft", "energy_above_hull_meV_per_atom": 0, "band_gap_eV": 2.62, "band_gap_with_spin_orbit_eV": 2.36, "magnetic_order": "none"}, "notes_on_the_results": {"notes": ["The conduction bands are as low at a point near k = (0, 0, 0.33), to within 0.01 eV.", "A uranyl group also absorbs light from about 2.5 eV (Skrodzki et al., 2018, Sci. Rep. 8, 11629), by an excitation within the group, which a band gap leaves out.", "The remaining notes are on the crystal's structure and ground state.", "The ground state's band edges weren't searched for again with spin–orbit coupling, so its gap with that may be too wide."]}, "run_times": {"this_property": ["HSE06 single point with band energies, 2 runs (56 atoms): 2.9 min (8 k-points, bands at 1 k-point) and 9.3 min (18 k-points, bands at 6 k-points) on 32 vCPUs (AMD EPYC).", "HSE06+SOC single point with band energies (56 atoms, 8 k-points, bands at 1 k-point): 33 min on 32 vCPUs (Intel Xeon).", "Together these used 24 vCPU-hours."]}}